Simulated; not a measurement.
{"formula": "Sc5Co2Ni", "space_group": "I4/mcm", "property": "orbital make-up of the electronic states", "method": {"name": "r²SCAN, with Löwdin's projections of the states", "program": "our DFT code", "known_error": "In our tests on 61 crystals, our DFT code and VASP agreed within 0.05 eV on a centre and 1 point on a share nine times in ten, but another choice of orbitals often changes a share by 10 to 60% of itself, and typically moves a centre by 0.1 eV, or by 0.3 for an early metal's d and 0.7 for a metal's p."}, "notes": ["Our DFT code projects the states on free atoms' orbitals, made orthogonal by Löwdin's method, and our own script averages over energy, so counts and shares are approximate.", "A shell's centre is the mean energy of the middle 80% of its filled states, over all its element's atoms, and its marks are the means around their 10% and 90% points. Its count includes its share of the bonds, so a formally empty shell has one too.", "Energies are from the Fermi level, and states are counted down to −12 eV, or −17 for Sc 3d. A shell may have gaps between its marks, so its centre is a mean and needn't be a level. Weight in a distant band can pull a mark far out, and the centre too.", "Densities of states are of both spins, and are converged to about 5%, except beside narrow peaks and in dips. Those at the Fermi level are averaged over about 0.1 eV, so beside a steep edge they take in its tail.", "The rest of the states lies in shells that aren't named, such as most elements' outer s, or in no orbital, as between the atoms. Most metals' empty p shells aren't projected on, so their neighbours' counts and shares take in part of that weight.", "The d shell of Sc is wide enough to take in part of the neighbours' states, so its weight in the filled states and at the Fermi level can be too high.", "The remaining notes are on the crystal's structure and ground state.", "r²SCAN puts the magnetic metals Cr, Fe and Co too low in energy beside many of their compounds, so one that has been made can seem unstable, most of all where that element is among its competing phases.", "r²SCAN can give a metal moments that are too large, or that the real one lacks, and can choose the wrong order."], "values": {"filled_shells": {"Sc 3d": {"electrons_per_atom": 1.9, "centre_eV": -1.63, "lower_mark_eV": -3.1, "upper_mark_eV": -0.2}, "Co 3d": {"electrons_per_atom": 8.0, "centre_eV": -1.86, "lower_mark_eV": -3.0, "upper_mark_eV": -0.7}, "Ni 3d": {"electrons_per_atom": 8.9, "centre_eV": -2.02, "lower_mark_eV": -2.5, "upper_mark_eV": -1.5}}, "states_at_the_fermi_level_per_eV_per_atom": 0.66, "mean_states_per_eV_per_atom_in_ranges_from_the_fermi_level": {"−1.5 to 0 eV": 1.04, "−0.3 to 0 eV": 0.87, "0 to 0.3 eV": 0.73, "0 to 1.5 eV": 1.27}, "shares_at_the_fermi_level_percent": {"Sc 3d": 57, "Co 3d": 19, "Ni 3d": 4, "the rest": 20}, "states_at_the_fermi_level_per_eV_per_atom_of_its_element": {"Sc 3d": 0.61, "Co 3d": 0.5, "Ni 3d": 0.19}}, "structure": {"cell": {"a": 6.575, "c": 13.462}, "sites": [["Sc", "4c", 0, 0, 0], ["Sc", "16l", 0.1779, 0.6779, 0.1449], ["Co", "8h", 0.3837, 0.8837, 0], ["Ni", "4a", 0, 0, 0.25]], "relaxed_in": "r²SCAN", "starting_structure": "a calculated one from the Alexandria database"}, "ground_state": {"method": "r²SCAN", "program": "our DFT code", "energy_above_hull_meV_per_atom": 75, "magnetic_order": "ferrimagnetic"}, "notes_on_the_results": {"notes": ["Within 1.5 eV of the Fermi level the density of states, per eV and atom and averaged over about 0.1 eV, is highest (1.62) at +1.40 eV. Within 1.5 eV of the Fermi level it is lowest (0.62) at +0.05 eV."]}, "run_times": {"this_property": ["Our DFT code, r²SCAN single point with density of states, 2 runs (16 atoms, 6×6×6 k-mesh, 11×11×11 k-mesh for the density of states, spin-polarised): 1.9 to 2.0 min each on 16 vCPUs (AMD EPYC)."]}}